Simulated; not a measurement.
{"formula": "CeCoH5", "space_group": "Cmcm", "property": "band gap", "method": {"name": "HSE06, without phonons or spin–orbit coupling", "program": "dft", "known_error": "In our tests on 44 magnetic insulators of 3d metals, HSE06 missed the measured gap, mostly an edge of absorption, by 0.7 eV on average, and was usually too wide."}, "notes": ["Whether the gap is direct is judged in the zone of the magnetic cell, which is twice as large as the crystal's primitive cell and folds its bands.", "HSE06 can open a false gap in a magnetic chalcogenide, pnictide or intermetallic compound of V, Cr, Fe, Co or Ni that is really a metal, or make a real gap far too wide: in one of our tests three times the measured one.", "The remaining notes are on the crystal's structure and ground state.", "r²SCAN leaves the 4f electron of trivalent Ce at the Fermi level, which can make an insulator a metal. A partly filled 4f shell has several states in r²SCAN, and a calculation can end in one that is up to 0.1 eV per atom above the lowest.", "r²SCAN can choose the wrong magnetic order, or give one to a crystal that really has none."], "structure": {"cell": {"a": 4.631, "b": 7.944, "c": 6.634}, "sites": [["Ce", "4c", 0, 0.3476, 0.25], ["Co", "4a", 0, 0, 0], ["H", "4c", 0, 0.9242, 0.25], ["H", "16h", 0.2463, 0.1199, 0.0662]], "relaxed_in": "r²SCAN", "starting_structure": "a calculated one from the Alexandria database"}, "values": {"band_gap_eV": 1.38, "gap_type": "direct", "least_direct_gap_eV": 1.38}, "ground_state": {"method": "r²SCAN", "program": "dft", "energy_above_hull_meV_per_atom": 8, "band_gap_eV": 0.18, "magnetic_order": "antiferromagnetic"}, "notes_on_the_results": {"notes": ["The remaining notes are on the crystal's structure and ground state.", "The crystal's relaxation began in space group C2/c with 14 atoms in the primitive cell, and ended within 0.03 Å of the higher symmetry of space group Cmcm.", "The electrons can settle in several states here, whose bands differ. The runs for r²SCAN's bands were checked against the state that gives the energy, by their energy and their gap on its k-mesh.", "A further r²SCAN start on the same structure and k-points, with the DFT code's light search for a lower state, ended at the same energy. That search tries few states, and is no full test of this one's stability, so there may be a lower one, with other bands."]}, "run_times": {"this_property": ["HSE06 single point with band energies, 2 runs (28 atoms, 32 k-points, bands at 2 k-points, spin-polarised): 5.7 to 13 min each on 16 vCPUs (Intel Xeon).", "PBEsol+U single point, 2 runs (28 atoms, 18 k-points, spin-polarised): 24 to 42 s each on 16 vCPUs (Intel Xeon).", "PBEsol+U search for the lowest filling of the orbitals (28 atoms, 18 k-points, spin-polarised, light settings): 28 s on 16 vCPUs (Intel Xeon).", "Together these used 5.5 vCPU-hours."]}}